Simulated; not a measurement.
{"formula": "Mg5PtIn", "space_group": "P4/mmm", "property": "plasma frequency and Fermi velocity", "method": {"name": "r²SCAN", "program": "The DFT code and BoltzTraP2 26.3.1", "known_error": "In our tests on 28 metals, its plasma frequencies missed the measured ones by 13% in the median and were mostly too high, most of all in the magnets Fe and FeSn, at 1.7 and 2.6 times the measured."}, "notes": ["BoltzTraP2 interpolated the bands from 320 irreducible k-points. The sums over the Fermi surface are at 300 K, without spin–orbit coupling. The plasma frequency is Drude's, unscreened. All electrons are taken to have one mean free path λ, which isn't calculated. Correlations that make electrons heavier are left out."], "values": {"plasma_frequency_eV": 6.02, "rms_fermi_velocity_1e5_m_per_s": 9.29, "resistivity_times_mean_free_path_1e-16_ohm_m2": 13.2, "lowest_plasma_frequency_eV": 5.61, "highest_plasma_frequency_eV": 6.22, "resistivity_times_mean_free_path_along_best_axis_1e-16_ohm_m2": 12.4, "resistivity_times_mean_free_path_along_worst_axis_1e-16_ohm_m2": 15.1}, "structure": {"cell": {"a": 4.546, "c": 7.1}, "sites": [["Mg", "1a", 0, 0, 0], ["Mg", "4i", 0, 0.5, 0.2967], ["Pt", "1b", 0, 0, 0.5], ["In", "1c", 0.5, 0.5, 0]], "relaxed_in": "r²SCAN", "starting_structure": "a calculated one from the Alexandria database"}, "ground_state": {"method": "r²SCAN", "program": "dft", "energy_above_hull_meV_per_atom": 1, "magnetic_order": "none"}, "notes_on_the_results": {"notes": ["The plasma frequency is 6.22 eV in the ab plane and 5.61 along c, with a root mean square of 6.02. On their own k-mesh, these sums have 0.34 states per eV and atom at the Fermi level.", "The resistivity times λ is 12.4 × 10⁻¹⁶ Ω m² in the ab plane and 15.1 along c, with a harmonic mean of 13.2."]}, "run_times": {"this_property": ["r²SCAN single point with band energies, 2 runs (7 atoms, 294 k-points): 13 s (bands at 60 k-points) and 15 s (bands at 144 k-points) on 4 vCPUs (AMD EPYC).", "r²SCAN single point with band energies, 3 runs (7 atoms, 294 k-points, bands at 320 k-points): 7 to 9 s each on 16 vCPUs (AMD EPYC), summing to 25 s.", "BoltzTraP2, band interpolation and Boltzmann transport, 3 runs (7 atoms, 6 bands): from 18 s (320 irreducible k-points) to 20 s (144 irreducible k-points) on 4 vCPUs (Intel Xeon), summing to 57 s.", "Together these used 12 vCPU-minutes."]}}